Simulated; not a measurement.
{"formula": "K3Ag3As2", "space_group": "R-3m", "property": "point defect", "of": {"defect": "O on As's site"}, "method": {"name": "r²SCAN+rVV10 supercell at one k-point, searched from several starting structures in PBEsol, corrected for its size, and set against HSE06's band edges", "program": "VASP 6.6.1, with our DFT code for the band edges and the permittivity, and pydefect 0.10.1 for the correction"}, "notes": ["Charges from +1 to −3 were calculated, in a supercell of 48 atoms whose images lie 11.5 Å apart. There, at one mean-value k-point, away from Γ, VASP relaxed 20 defect structures with PBEsol, and then, with r²SCAN+rVV10, the best at each charge that the defect held. A relaxation stops, often at its first step in the second functional, once it is predicted to gain under 4 meV more in the first or 8 meV in the second, and that gain is counted. One that runs out of steps may have up to 50 meV left. The size correction (after Kumagai and Oba) uses a static permittivity of 11.6 to 11.9 by axis.", "O₂ is taken as no richer than at 1000 K and 1 bar, and all else is at 0 K.", "The remaining notes are on the crystal's structure and ground state.", "The gap in r²SCAN+rVV10 is typically 20 to 30% too narrow, by our tests."], "caution": "Some of these results are doubtful; see the notes after them.", "structure": {"cell": {"a": 5.909, "c": 21.313}, "sites": [["K", "3a", 0, 0, 0], ["K", "6c", 0, 0, 0.4089], ["Ag", "9d", 0.5, 0, 0.5], ["As", "6c", 0, 0, 0.2557]], "relaxed_in": "r²SCAN+rVV10", "starting_structure": "a measured one from the Crystallography Open Database"}, "values": {"host_band_gap_eV": 1.64, "stable_charges": [1, -1], "transition_levels": [{"charges": "+1/-1", "above_valence_band_eV": 1.42, "below_conduction_band_eV": 0.22}], "formation_energy_with_fermi_level_at_valence_band_top_eV": {"+1": 1.22, "0": 2.77, "-1": 4.06, "-2": 6.51}, "formation_energy_with_fermi_level_in_mid_gap_eV": 2.04, "growth_for_these_energies": {"favours_the_defect": "most", "chemical_potentials_from_elements_at_0_K_eV": {"O": -3.3, "As": -0.92}, "in_equilibrium_with": ["elemental Ag", "solid K₂AgAs from the Materials Project", "solid K₃AsO₃ (structure by analogy)"]}, "capture_of_a_carrier": {"charge_before": -1, "captures": "hole", "zero_phonon_line_eV": 1.29, "relaxation_energy_eV": 0.26, "mean_phonon_energy_meV": 23, "huang_rhys_factor": 11.3, "classical_barrier_to_nonradiative_capture_eV": 1.02, "emission_peak_if_radiative_eV": 1.03, "emission_width_at_300_K_eV": 0.28}}, "ground_state": {"method": "r²SCAN+rVV10", "program": "our DFT code", "energy_above_hull_meV_per_atom": 0, "magnetic_order": "none"}, "notes_on_the_results": {"notes": ["Aligned by the mean electrostatic potential, HSE06's valence-band top lies 0.26 eV below r²SCAN+rVV10's, and its conduction-band bottom 0.10 eV above r²SCAN+rVV10's, whose gap is 1.28 eV with the supercell's settings. Unless it is said below, a deep level stays put while those edges move, so its depth changes by that edge's shift.", "The level (+1/−1) takes more than one electron at once (negative U), and there the charge 0 lies 0.13 eV higher.", "At a charge of +1, it has 3 Ag at 2.20 Å and 4 K at 3.25 to 3.42 Å, where As had 3 Ag at 2.55 Å and 4 K at 3.27 to 3.41 Å, and lies 0.5 Å off the site. At a charge of −1, it has 1 Ag at 2.14 Å and 4 K at 2.53 to 2.66 Å, where As had 3 Ag at 2.55 Å and 4 K at 3.27 to 3.41 Å (of which 1 K is now 4.78 Å away and 2 Ag are now 3.69 to 3.72 Å away), and lies 1.5 Å off the site.", "At a charge of −1 the defect can capture a hole from the valence-band top, which frees 1.29 eV. The atoms then move, by 3.2 amu^½ Å in mass-weighted distance, and give 0.26 eV to phonons, so the emission peaks at 1.03 eV. Of that relaxation, 0.10 eV is the correction for the cell's size, mostly for the ions' polarisation beyond it. The motion and its forces are only those within the cell. By the forces that set off that motion, the phonons' mean energy is 23 meV, and so the Huang–Rhys factor is 11. That makes the band 0.18 eV wide at half its height in the cold, and 0.28 eV at 300 K. The two states' parabolas cross 1.0 eV up, which is the classical barrier to capture without light. Any error in HSE06's gap passes into these energies. This capture is at the level (0/−1), 1.29 eV above the valence-band top and 0.35 eV below the conduction-band bottom. That isn't among the levels above, since the state at a charge of 0 misses being stable by 0.13 eV where it comes nearest. In that state, with one unpaired electron and 32% of the atoms' spin on one O, it has 1 Ag at 2.12 Å and 4 K at 2.60 to 2.74 Å, where As had 3 Ag at 2.55 Å and 4 K at 3.27 to 3.41 Å (of which 1 K is now 4.51 Å away and 2 Ag are now 3.44 Å away), and lies 1.2 Å off the site. Stiff modes rule the phonons' mean energy, so the Huang–Rhys factor is a lower bound. In our tests in GaN, this method's emission peaks were 0.15 to 0.9 eV too low.", "With the Fermi level at the valence-band top, the formation energy is 9.19 eV at a charge of −3. By these runs that charge is never stable, and in a larger cell the defect may not keep it.", "At a charge of −2, where it isn't stable, the last carriers may be the band's own, which only so small a cell holds near the defect. Only the nearest neighbours are listed, so longer bonds may be left out."], "on_the_method": {"known_error": "Twenty donors' levels were 0.15 eV from measured ones on average, but the seven deeper than 0.1 eV were 0.4 off and the worst 1.4; formation energies were 0.5 eV off for Schottky and Frenkel pairs, nearly all in halides, and a like calculation of neutral oxygen vacancies was 0.8 eV off."}}, "run_times": {"this_property": ["Our DFT code, r²SCAN single point, 2 runs (8 atoms): 6 s (50 k-points) and 6 s (196 k-points) on 4 vCPUs (AMD EPYC).", "Our DFT code, r²SCAN single point with band energies, 2 runs (8 atoms, 50 k-points): 4 s (bands at 12 k-points) and 7 s (bands at 48 k-points) on 4 vCPUs (AMD EPYC).", "Our DFT code, HSE06 single point with band energies (8 atoms, 108 k-points, bands at 2 k-points): 78 s on 16 vCPUs (AMD EPYC).", "Our DFT code, r²SCAN single point with band energies (8 atoms, 108 k-points, bands at 4 k-points): 8 s on 4 vCPUs (AMD EPYC).", "Our DFT code, r²SCAN DFPT Γ-point phonons, permittivity and Born charges with their ground state (8 atoms, 128 k-points, further k-points of its own for the field's response): 62 s on 16 vCPUs (AMD EPYC).", "pydefect, finite-size charge corrections, 22 runs: 2 to 3 s each on 4 vCPUs (Intel Xeon), summing to 45 s.", "Its runs, timed or not, include those on the perfect crystal, and any on an element, but not those behind its hull of competing phases."]}}